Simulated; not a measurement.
{"formula": "K2TeCl6", "space_group": "Fm-3m", "property": "large polarons", "method": {"name": "r²SCAN+rVV10, by Fröhlich's model and Feynman's solution of it, from the band masses, the Born charges and the vibrations at Γ, with the response to a field in r²SCAN", "program": "dft", "known_error": "In our tests on six simple semiconductors and halides, the electrons' coupling lay within 20% of the value that follows from measurements in five (listed by Devreese, arXiv:cond-mat/0004497) and was half of it in CuCl (whose measured phonon we took from memory), and holes, edges of d or f bands and compounds of Pb, Bi or Po weren't tested."}, "notes": ["Spin–orbit coupling is left out. Where an edge is made of the levels of Te, other than s levels, it can change that carrier's mass severalfold, and the other values change with the mass.", "Masses are in electron masses, at the polar phonons' energy from each band edge, and α is the Fröhlich coupling. The model leaves out short-range forces, which can trap a carrier whatever its α.", "The remaining notes are on the crystal's structure and ground state.", "A real form can lie above another if it is made at high pressure or temperature. DFT can also misrank two forms, as r²SCAN puts rutile above anatase, and hcp Co above bcc.", "The gap of a halide in r²SCAN+rVV10 is typically 25 to 35% too narrow, by our tests."], "caution": "Some of these results are doubtful; see the notes after them.", "structure": {"cell": {"a": 10.033}, "sites": [["K", "8c", 0.25, 0.25, 0.25], ["Te", "4a", 0, 0, 0], ["Cl", "24e", 0.2528, 0, 0]], "relaxed_in": "r²SCAN+rVV10", "starting_structure": "a calculated one from the Materials Project"}, "values": {"electron_frohlich_coupling": null, "electron_polaron_binding_meV": null, "electron_polaron_mass_m_e": null, "hole_frohlich_coupling": null, "hole_polaron_binding_meV": null, "hole_polaron_mass_m_e": null, "mean_longitudinal_polar_phonon_meV": null}, "ground_state": {"method": "r²SCAN+rVV10", "program": "dft", "energy_above_hull_meV_per_atom": 15, "magnetic_order": "none"}, "notes_on_the_results": {"notes": ["A vibration at Γ is imaginary, at 49i cm⁻¹, so the crystal would distort. That vibration's kinetic energy is 100% Cl.", "ε∞ is 3.33. What follows is for the undistorted crystal, and leaves out any vibration that stays imaginary with the long wave's own field. By the others, 1/ε∞ − 1/ε₀, as a mean over directions, is 0.214. The longitudinal polar modes that screen most lie between 10 and 39 meV. One mean stands for them only roughly. Of all this, only ε∞ counts as a value.", "Electrons, at L: the conductivity mass is 0.51, and α uses ⟨√m⟩² = 0.53. Summed over the polar modes, α is 4.37, and with a mean phonon of 19 meV the length √(ħ/2mω) is 19.5 Å. The polaron is bound by 88.7 meV, and its mass is 1.6. None of these numbers for the electrons counts as a value, since the crystal would distort.", "Holes, at W: the conductivity mass is 0.95, and α uses ⟨√m⟩² = 2.4. Summed over the polar modes, α is 9.31, and with a mean phonon of 19 meV the length √(ħ/2mω) is 9.2 Å. The polaron is bound by 230 meV, and its mass is 23. With the band's anisotropy, the coupling is taken to add to the polaron's mass as α = 7.63 would in a round band. By direction and band, the masses run from about 1.1 to 150 or more, so one mass stands for them only roughly. The polaron's binding and mass are unsure, since so strongly coupled a carrier may well trap itself and hop, which a large polaron's model doesn't describe. None of these numbers for the holes counts as a value, since the crystal would distort, and since in some directions their band turns back short of the energy at which its mass is fitted, which can make the conductivity mass several times too light.", "The remaining notes are on the crystal's structure and ground state.", "The crystal lies 15 meV per atom above another structure of this formula, one built by analogy with a form of K₂TeBr₆, in space group P2_1/c."]}, "run_times": {"this_property": ["r²SCAN+rVV10 finite-difference Γ-point phonons with their ground state (9 atoms, 4×4×4 k-mesh): 22 s on 16 vCPUs (Intel Xeon).", "r²SCAN DFPT permittivity and Born charges with their ground state (9 atoms, 4×4×4 k-mesh, further k-points of its own for the field's response): 18 s on 4 vCPUs (Intel Xeon).", "r²SCAN+rVV10 single point with band energies, 2 runs (9 atoms, 4×4×4 k-mesh): 7 s (bands at 35 k-points) and 7 s (bands at 56 k-points) on 4 vCPUs (AMD EPYC).", "Together these used 8.0 vCPU-minutes."]}}